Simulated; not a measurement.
{"material": "amorphous P₀.₉Hf₀.₁O₂.₄₅ on GaN", "family": "amorphous insulators on GaN and silicon carbide", "design": {"channel": "GaN", "host": "P", "guest": "Hf", "share": 0.1, "nitrogen": 0}, "what": "one periodic stack of amorphous P₀.₉Hf₀.₁O₂.₄₅ and GaN(0001), with two interfaces", "formula": "Ga120Hf3H18N120O90P30", "method": "Quenched from the melt with the learned potential PET-MAD, and partly relaxed in r²SCAN with the channel's inner planes held. The barriers use this stack's line-up, HSE06 edges for the channel, and dielectric-dependent PBE0 edges for the vibrating glass. The channel is two mirrored halves, whose backs are capped with hydrogen and face each other across a gap.", "check_against_measurements": {"summary": "Barriers for holes were compared with 18 photoemission values from three groups, mostly of simple oxides on GaN. A change of insulator within one group's values was 0.63 eV off, against 1.03 eV for predicting no change, but among the metal oxides alone it was hardly better than predicting no change. Barriers for electrons failed the same check (1.6 eV off, no better than no change), and oxynitrides, the interface's own dipole and the other properties are unchecked.", "properties": {"barrier for holes": {"bar": "missed, with an error in a change of 0.63 eV, where 0.5 was allowed and predicting no change gives 1.03", "least_change_taken_as_resolved": "0.65 eV"}}, "failed": {"barrier for electrons": "an error in a change of 1.63 eV, against a bar of 0.50 and 1.60 for predicting no change"}}, "known_limit": "Against 12 measured cases on GaN and SiC, ten of this method's conduction edges were within about 0.8 eV, as often high as low. MgO's was about 3 eV too low, and that of an oxide of Al and Ti 1.5 eV too high. So a change in the barrier for electrons between insulators was no better than predicting none.", "caveats": ["By our own rule, a cell is partly crystallised if its cations' strongest Bragg peak is over half a perfect crystal's. Glassy ones have 0.15 to 0.4 of it, and some lie between.", "The hybrid's gaps of these glasses can miss those of real films by about 2 eV either way. Silica's is 9.9 eV against a measured 8.9 (Afanas'ev and Stesmans, 2000), and MgO's barriers on GaN are 2.3 eV for holes and 0.1 for electrons, against a measured 1.2 and 2.8 (Supardan and colleagues, 2019)."], "quench_ps": 13.8, "partly_crystallised": false, "strongest_bragg_peak_of_the_cations": 0.231, "barriers_ev": {"electrons": null, "holes": null}, "r2scan_gap_at_one_k_point_ev": 0.095, "largest_force_left_ev_angstrom": 0.251, "structure_from_learned_potential": {"lattice_angstrom": [[9.567, 5.524, 0.0], [-9.567, 5.524, 0.0], [0.0, 0.0, 52.9]], "sites_fractional": [["Ga", 0.9988, 0.4979, 0.5286], ["Ga", 0.1686, 0.833, 0.5292], ["Ga", 0.0051, 0.0045, 0.5335], ["Ga", 0.172, 0.3351, 0.5306], ["Ga", 0.333, 0.6669, 0.5288], ["Ga", 0.3324, 0.167, 0.5295], ["Ga", 0.5041, 0.4982, 0.5291], ["Ga", 0.6586, 0.823, 0.532], ["Ga", 0.4991, 0.0044, 0.5286], ["Ga", 0.6668, 0.3339, 0.5291], ["Ga", 0.8355, 0.6658, 0.529], ["Ga", 0.8292, 0.1619, 0.5318], ["N", 0.1647, 0.6645, 0.5174], ["N", 0.3313, 0.9989, 0.5172], ["N", 0.1652, 0.1689, 0.5178], ["N", 0.3373, 0.5025, 0.5182], ["N", 0.4996, 0.8359, 0.5187], ["N", 0.5012, 0.3316, 0.5174], ["N", 0.6702, 0.6671, 0.5178], ["N", 0.8298, 0.9938, 0.5211], ["N", 0.669, 0.168, 0.518], ["N", 0.8338, 0.4992, 0.5166], ["N", 0.0022, 0.836, 0.5194], ["N", 0.9995, 0.3288, 0.5198], ["Ga", 0.1662, 0.6666, 0.4807], ["Ga", 0.333, 0.0001, 0.4808], ["Ga", 0.166, 0.1667, 0.4814], ["Ga", 0.3337, 0.4998, 0.4812], ["Ga", 0.5007, 0.834, 0.4813], ["Ga", 0.5001, 0.3329, 0.4809], ["Ga", 0.6673, 0.6672, 0.4811], ["Ga", 0.8332, 0.9987, 0.4827], ["Ga", 0.6677, 0.1673, 0.4811], ["Ga", 0.8331, 0.4999, 0.4805], ["Ga", 0.0005, 0.8346, 0.4818], ["Ga", 0.9998, 0.3319, 0.4818], ["N", 0.0, 0.5, 0.4692], ["N", 0.1667, 0.8333, 0.4692], ["N", 0.0, 0.0, 0.4692], ["N", 0.1667, 0.3333, 0.4692], ["N", 0.3333, 0.6667, 0.4692], ["N", 0.3333, 0.1667, 0.4692], ["N", 0.5, 0.5, 0.4692], ["N", 0.6667, 0.8333, 0.4692], ["N", 0.5, 0.0, 0.4692], ["N", 0.6667, 0.3333, 0.4692], ["N", 0.8333, 0.6667, 0.4692], ["N", 0.8333, 0.1667, 0.4692], ["Ga", 0.0, 0.5, 0.4322], ["Ga", 0.1667, 0.8333, 0.4322], ["Ga", 0.0, 0.0, 0.4322], ["Ga", 0.1667, 0.3333, 0.4322], ["Ga", 0.3333, 0.6667, 0.4322], ["Ga", 0.3333, 0.1667, 0.4322], ["Ga", 0.5, 0.5, 0.4322], ["Ga", 0.6667, 0.8333, 0.4322], ["Ga", 0.5, 0.0, 0.4322], ["Ga", 0.6667, 0.3333, 0.4322], ["Ga", 0.8333, 0.6667, 0.4322], ["Ga", 0.8333, 0.1667, 0.4322], ["N", 0.1667, 0.6667, 0.4201], ["N", 0.3333, 1.0, 0.4201], ["N", 0.1667, 0.1667, 0.4201], ["N", 0.3333, 0.5, 0.4201], ["N", 0.5, 0.8333, 0.4201], ["N", 0.5, 0.3333, 0.4201], ["N", 0.6667, 0.6667, 0.4201], ["N", 0.8333, 1.0, 0.4201], ["N", 0.6667, 0.1667, 0.4201], ["N", 0.8333, 0.5, 0.4201], ["N", 0.0, 0.8333, 0.4201], ["N", 1.0, 0.3333, 0.4201], ["Ga", 0.1667, 0.6667, 0.3831], ["Ga", 0.3333, 1.0, 0.3831], ["Ga", 0.1667, 0.1667, 0.3831], ["Ga", 0.3333, 0.5, 0.3831], ["Ga", 0.5, 0.8333, 0.3831], ["Ga", 0.5, 0.3333, 0.3831], ["Ga", 0.6667, 0.6667, 0.3831], ["Ga", 0.8333, 1.0, 0.3831], ["Ga", 0.6667, 0.1667, 0.3831], ["Ga", 0.8333, 0.5, 0.3831], ["Ga", 0.0, 0.8333, 0.3831], ["Ga", 1.0, 0.3333, 0.3831], ["N", 0.0, 0.5, 0.371], ["N", 0.1667, 0.8333, 0.371], ["N", 0.0, 0.0, 0.371], ["N", 0.1667, 0.3333, 0.371], ["N", 0.3333, 0.6667, 0.371], ["N", 0.3333, 0.1667, 0.371], ["N", 0.5, 0.5, 0.371], ["N", 0.6667, 0.8333, 0.371], ["N", 0.5, 0.0, 0.371], ["N", 0.6667, 0.3333, 0.371], ["N", 0.8333, 0.6667, 0.371], ["N", 0.8333, 0.1667, 0.371], ["Ga", 0.0, 0.5, 0.334], ["Ga", 0.1667, 0.8333, 0.334], ["Ga", 0.0, 0.0, 0.334], ["Ga", 0.1667, 0.3333, 0.334], ["Ga", 0.3333, 0.6667, 0.334], ["Ga", 0.3333, 0.1667, 0.334], ["Ga", 0.5, 0.5, 0.334], ["Ga", 0.6667, 0.8333, 0.334], ["Ga", 0.5, 0.0, 0.334], ["Ga", 0.6667, 0.3333, 0.334], ["Ga", 0.8333, 0.6667, 0.334], ["Ga", 0.8333, 0.1667, 0.334], ["N", 0.1667, 0.6667, 0.3219], ["N", 0.3333, 1.0, 0.3219], ["N", 0.1667, 0.1667, 0.3219], ["N", 0.3333, 0.5, 0.3219], ["N", 0.5, 0.8333, 0.3219], ["N", 0.5, 0.3333, 0.3219], ["N", 0.6667, 0.6667, 0.3219], ["N", 0.8333, 1.0, 0.3219], ["N", 0.6667, 0.1667, 0.3219], ["N", 0.8333, 0.5, 0.3219], ["N", 0.0, 0.8333, 0.3219], ["N", 1.0, 0.3333, 0.3219], ["H", 0.3333, 1.0, 0.3026], ["H", 0.1667, 0.1667, 0.3026], ["H", 0.3333, 0.5, 0.3026], ["H", 0.5, 0.8333, 0.3026], ["H", 0.6667, 0.6667, 0.3026], ["H", 0.6667, 0.1667, 0.3026], ["H", 0.8333, 0.5, 0.3026], ["H", 0.0, 0.8333, 0.3026], ["H", 1.0, 0.3333, 0.3026], ["Ga", 0.989, 0.4894, 0.0008], ["Ga", 0.1674, 0.8296, 0.9997], ["Ga", 0.9943, 0.9908, 0.9992], ["Ga", 0.1648, 0.331, 0.0025], ["Ga", 0.334, 0.6616, 0.001], ["Ga", 0.3292, 0.169, 0.9939], ["Ga", 0.4997, 0.4989, 0.0032], ["Ga", 0.6646, 0.8314, 0.0023], ["Ga", 0.4963, 0.9985, 0.0009], ["Ga", 0.6609, 0.3343, 0.9999], ["Ga", 0.8321, 0.6632, 0.0023], ["Ga", 0.8258, 0.1588, 0.0011], ["N", 0.1619, 0.6583, 0.0105], ["N", 0.331, 0.0025, 0.01], ["N", 0.1627, 0.1616, 0.0102], ["N", 0.3314, 0.4969, 0.0137], ["N", 0.4939, 0.8304, 0.0132], ["N", 0.4925, 0.3268, 0.0126], ["N", 0.6678, 0.6678, 0.0134], ["N", 0.8326, 0.9978, 0.0133], ["N", 0.663, 0.1679, 0.0119], ["N", 0.8293, 0.496, 0.0129], ["N", 0.0027, 0.8305, 0.0123], ["N", 0.9943, 0.3264, 0.0122], ["Ga", 0.166, 0.6658, 0.0487], ["Ga", 0.3333, 0.002, 0.048], ["Ga", 0.1673, 0.1651, 0.0481], ["Ga", 0.3334, 0.4999, 0.0501], ["Ga", 0.4991, 0.8332, 0.0497], ["Ga", 0.4983, 0.3309, 0.0489], ["Ga", 0.6671, 0.6672, 0.05], ["Ga", 0.8341, 0.0001, 0.0496], ["Ga", 0.6663, 0.1674, 0.049], ["Ga", 0.8323, 0.4989, 0.0496], ["Ga", 0.001, 0.8339, 0.0491], ["Ga", 0.999, 0.3321, 0.0494], ["N", 0.0, 0.5, 0.0612], ["N", 0.1667, 0.8333, 0.0612], ["N", 0.0, 0.0, 0.0612], ["N", 0.1667, 0.3333, 0.0612], ["N", 0.3333, 0.6667, 0.0612], ["N", 0.3333, 0.1667, 0.0612], ["N", 0.5, 0.5, 0.0612], ["N", 0.6667, 0.8333, 0.0612], ["N", 0.5, 0.0, 0.0612], ["N", 0.6667, 0.3333, 0.0612], ["N", 0.8333, 0.6667, 0.0612], ["N", 0.8333, 0.1667, 0.0612], ["Ga", 0.0, 0.5, 0.0982], ["Ga", 0.1667, 0.8333, 0.0982], ["Ga", 0.0, 0.0, 0.0982], ["Ga", 0.1667, 0.3333, 0.0982], ["Ga", 0.3333, 0.6667, 0.0982], ["Ga", 0.3333, 0.1667, 0.0982], ["Ga", 0.5, 0.5, 0.0982], ["Ga", 0.6667, 0.8333, 0.0982], ["Ga", 0.5, 0.0, 0.0982], ["Ga", 0.6667, 0.3333, 0.0982], ["Ga", 0.8333, 0.6667, 0.0982], ["Ga", 0.8333, 0.1667, 0.0982], ["N", 0.1667, 0.6667, 0.1103], ["N", 0.3333, 1.0, 0.1103], ["N", 0.1667, 0.1667, 0.1103], ["N", 0.3333, 0.5, 0.1103], ["N", 0.5, 0.8333, 0.1103], ["N", 0.5, 0.3333, 0.1103], ["N", 0.6667, 0.6667, 0.1103], ["N", 0.8333, 1.0, 0.1103], ["N", 0.6667, 0.1667, 0.1103], ["N", 0.8333, 0.5, 0.1103], ["N", 0.0, 0.8333, 0.1103], ["N", 1.0, 0.3333, 0.1103], ["Ga", 0.1667, 0.6667, 0.1473], ["Ga", 0.3333, 1.0, 0.1473], ["Ga", 0.1667, 0.1667, 0.1473], ["Ga", 0.3333, 0.5, 0.1473], ["Ga", 0.5, 0.8333, 0.1473], ["Ga", 0.5, 0.3333, 0.1473], ["Ga", 0.6667, 0.6667, 0.1473], ["Ga", 0.8333, 1.0, 0.1473], ["Ga", 0.6667, 0.1667, 0.1473], ["Ga", 0.8333, 0.5, 0.1473], ["Ga", 0.0, 0.8333, 0.1473], ["Ga", 1.0, 0.3333, 0.1473], ["N", 0.0, 0.5, 0.1594], ["N", 0.1667, 0.8333, 0.1594], ["N", 0.0, 0.0, 0.1594], ["N", 0.1667, 0.3333, 0.1594], ["N", 0.3333, 0.6667, 0.1594], ["N", 0.3333, 0.1667, 0.1594], ["N", 0.5, 0.5, 0.1594], ["N", 0.6667, 0.8333, 0.1594], ["N", 0.5, 0.0, 0.1594], ["N", 0.6667, 0.3333, 0.1594], ["N", 0.8333, 0.6667, 0.1594], ["N", 0.8333, 0.1667, 0.1594], ["Ga", 0.0, 0.5, 0.1964], ["Ga", 0.1667, 0.8333, 0.1964], ["Ga", 0.0, 0.0, 0.1964], ["Ga", 0.1667, 0.3333, 0.1964], ["Ga", 0.3333, 0.6667, 0.1964], ["Ga", 0.3333, 0.1667, 0.1964], ["Ga", 0.5, 0.5, 0.1964], ["Ga", 0.6667, 0.8333, 0.1964], ["Ga", 0.5, 0.0, 0.1964], ["Ga", 0.6667, 0.3333, 0.1964], ["Ga", 0.8333, 0.6667, 0.1964], ["Ga", 0.8333, 0.1667, 0.1964], ["N", 0.1667, 0.6667, 0.2085], ["N", 0.3333, 1.0, 0.2085], ["N", 0.1667, 0.1667, 0.2085], ["N", 0.3333, 0.5, 0.2085], ["N", 0.5, 0.8333, 0.2085], ["N", 0.5, 0.3333, 0.2085], ["N", 0.6667, 0.6667, 0.2085], ["N", 0.8333, 1.0, 0.2085], ["N", 0.6667, 0.1667, 0.2085], ["N", 0.8333, 0.5, 0.2085], ["N", 0.0, 0.8333, 0.2085], ["N", 1.0, 0.3333, 0.2085], ["H", 0.3333, 1.0, 0.2278], ["H", 0.1667, 0.1667, 0.2278], ["H", 0.3333, 0.5, 0.2278], ["H", 0.5, 0.8333, 0.2278], ["H", 0.6667, 0.6667, 0.2278], ["H", 0.6667, 0.1667, 0.2278], ["H", 0.8333, 0.5, 0.2278], ["H", 0.0, 0.8333, 0.2278], ["H", 1.0, 0.3333, 0.2278], ["O", 0.2842, 0.1796, 0.899], ["O", 0.0041, 0.4902, 0.6327], ["P", 0.6859, 0.5668, 0.7399], ["P", 0.8547, 0.3987, 0.6211], ["O", 0.5284, 0.5159, 0.969], ["O", 0.0823, 0.8684, 0.604], ["O", 0.0018, 0.7661, 0.8502], ["O", 0.6849, 0.8603, 0.8886], ["O", 0.6653, 0.1827, 0.6795], ["P", 0.9217, 0.5028, 0.7435], ["O", 0.0148, 0.5598, 0.7181], ["O", 0.8235, 0.0371, 0.6079], ["O", 0.0691, 0.5791, 0.8482], ["O", 0.1273, 0.751, 0.811], ["O", 0.9821, 0.5074, 0.768], ["P", 0.9891, 0.7735, 0.8793], ["O", 0.1741, 0.3551, 0.9673], ["O", 0.0394, 0.0294, 0.5668], ["O", 0.7737, 0.0994, 0.9674], ["O", 0.4303, 0.5074, 0.8857], ["P", 0.1594, 0.9186, 0.9486], ["O", 0.1981, 0.3804, 0.5651], ["P", 0.6788, 0.3688, 0.8671], ["O", 0.7937, 0.1264, 0.8962], ["O", 0.1739, 0.0307, 0.9666], ["O", 0.3862, 0.0749, 0.6036], ["O", 0.3986, 0.2592, 0.9609], ["O", 0.7054, 0.3666, 0.5641], ["O", 0.8893, 0.9092, 0.9687], ["O", 0.9701, 0.4968, 0.5638], ["O", 0.6545, 0.3592, 0.838], ["O", 0.0914, 0.9344, 0.8863], ["O", 0.5829, 0.4215, 0.7543], ["P", 0.5634, 0.6247, 0.5809], ["O", 0.8446, 0.3189, 0.8182], ["O", 0.5342, 0.5011, 0.5631], ["O", 0.2475, 0.5867, 0.8932], ["P", 0.031, 0.6665, 0.8303], ["P", 0.1621, 0.5647, 0.623], ["O", 0.5685, 0.2176, 0.8783], ["P", 0.0214, 0.8993, 0.6271], ["O", 0.5006, 0.0481, 0.5626], ["P", 0.9192, 0.4118, 0.7031], ["O", 0.3286, 0.1693, 0.5627], ["O", 0.6461, 0.5715, 0.7142], ["O", 0.2514, 0.965, 0.9239], ["Hf", 0.1965, 0.0862, 0.59], ["O", 0.2006, 0.8304, 0.565], ["Hf", 0.0333, 0.5062, 0.8831], ["O", 0.7458, 0.3498, 0.6405], ["O", 0.9134, 0.4658, 0.9193], ["O", 0.1245, 0.5188, 0.942], ["Hf", 0.6358, 0.6182, 0.9026], ["O", 0.0505, 0.6942, 0.8924], ["O", 0.6224, 0.8358, 0.9683], ["P", 0.9603, 0.4137, 0.9409], ["P", 0.7763, 0.1213, 0.595], ["P", 0.6394, 0.9722, 0.9583], ["O", 0.8237, 0.4431, 0.6853], ["P", 0.2648, 0.4131, 0.591], ["O", 0.2925, 0.4528, 0.9272], ["P", 0.8662, 0.7883, 0.9518], ["O", 0.7897, 0.1414, 0.5666], ["O", 0.6605, 0.7861, 0.7989], ["O", 0.8242, 0.3964, 0.8727], ["O", 0.6979, 0.3984, 0.7921], ["O", 0.8287, 0.3539, 0.7295], ["P", 0.5361, 0.3965, 0.955], ["P", 0.9513, 0.1965, 0.9077], ["P", 0.4928, 0.0581, 0.8696], ["O", 0.9388, 0.2652, 0.9343], ["O", 0.5131, 0.9881, 0.9653], ["P", 0.2428, 0.0337, 0.8971], ["O", 0.5791, 0.7483, 0.5639], ["O", 0.2912, 0.6621, 0.5634], ["O", 0.2635, 0.6371, 0.6426], ["O", 0.8389, 0.4992, 0.6021], ["O", 0.5724, 0.3592, 0.6714], ["P", 0.4732, 0.0267, 0.5906], ["O", 0.7008, 0.6821, 0.7592], ["O", 0.8356, 0.5816, 0.7438], ["O", 0.4029, 0.5559, 0.5937], ["O", 0.8438, 0.7322, 0.8872], ["O", 0.8597, 0.2835, 0.6055], ["O", 0.6447, 0.471, 0.8787], ["O", 0.7517, 0.7433, 0.9328], ["O", 0.6189, 0.082, 0.6036], ["O", 0.0092, 0.8428, 0.9362], ["O", 0.6545, 0.3742, 0.9657], ["P", 0.838, 0.5001, 0.572], ["O", 0.2676, 0.2919, 0.6028], ["P", 0.5885, 0.6717, 0.7805], ["O", 0.1819, 0.813, 0.9635], ["O", 0.9135, 0.4115, 0.9678], ["P", 0.6766, 0.3166, 0.6732], ["O", 0.8452, 0.6356, 0.5639], ["O", 0.5664, 0.528, 0.7952], ["O", 0.9892, 0.3428, 0.6926], ["O", 0.4312, 0.2608, 0.7909], ["O", 0.3955, 0.8588, 0.5945], ["P", 0.3628, 0.564, 0.9034], ["P", 0.5511, 0.3912, 0.7835], ["O", 0.8711, 0.5645, 0.8226], ["O", 0.0308, 0.321, 0.8904], ["O", 0.3393, 0.6205, 0.966], ["P", 0.2594, 0.754, 0.5796], ["O", 0.9304, 0.7966, 0.6456], ["O", 0.3365, 0.9959, 0.8798], ["O", 0.0886, 0.0555, 0.6277], ["O", 0.1564, 0.6628, 0.6011], ["O", 0.4555, 0.6403, 0.7685], ["O", 0.5696, 0.4497, 0.9276], ["O", 0.5407, 0.9869, 0.8911], ["O", 0.6644, 0.6612, 0.6011], ["O", 0.1613, 0.4411, 0.6082], ["P", 0.2416, 0.4882, 0.952], ["O", 0.6462, 0.963, 0.929], ["P", 0.7773, 0.4016, 0.8162], ["P", 0.6689, 0.9727, 0.8998], ["O", 0.4885, 0.6821, 0.9167], ["O", 0.508, 0.0266, 0.8439], ["O", 0.9894, 0.0915, 0.9136], ["O", 0.853, 0.6661, 0.9674]]}, "structure_after_r2scan": {"lattice_angstrom": [[9.567, 5.524, 0.0], [-9.567, 5.524, 0.0], [0.0, 0.0, 52.9]], "sites_fractional": [["Ga", 0.998, 0.4984, 0.5289], ["Ga", 0.1684, 0.8336, 0.5297], ["Ga", 0.0061, 0.0049, 0.534], ["Ga", 0.1718, 0.3365, 0.5307], ["Ga", 0.3326, 0.6682, 0.5291], ["Ga", 0.3325, 0.1678, 0.5298], ["Ga", 0.5035, 0.499, 0.5293], ["Ga", 0.6585, 0.8235, 0.5321], ["Ga", 0.4993, 0.0049, 0.5287], ["Ga", 0.6669, 0.3348, 0.5295], ["Ga", 0.8356, 0.6664, 0.5289], ["Ga", 0.8295, 0.163, 0.5321], ["N", 0.164, 0.6652, 0.5175], ["N", 0.3313, 0.9993, 0.5173], ["N", 0.1654, 0.1701, 0.518], ["N", 0.3371, 0.5039, 0.5182], ["N", 0.4998, 0.8366, 0.5186], ["N", 0.5015, 0.3328, 0.5175], ["N", 0.6701, 0.6677, 0.5177], ["N", 0.8304, 0.9948, 0.5212], ["N", 0.6691, 0.169, 0.5181], ["N", 0.8334, 0.4996, 0.5165], ["N", 0.0026, 0.8366, 0.5193], ["N", 0.9992, 0.3298, 0.5197], ["Ga", 0.166, 0.6668, 0.4809], ["Ga", 0.3328, 0.0001, 0.481], ["Ga", 0.166, 0.1668, 0.4817], ["Ga", 0.3337, 0.5001, 0.4813], ["Ga", 0.5006, 0.8341, 0.4814], ["Ga", 0.5002, 0.333, 0.4811], ["Ga", 0.6674, 0.6672, 0.4812], ["Ga", 0.8333, 0.9988, 0.4829], ["Ga", 0.6677, 0.1676, 0.4813], ["Ga", 0.833, 0.5, 0.4805], ["Ga", 0.0007, 0.8347, 0.4819], ["Ga", 0.9997, 0.3321, 0.482], ["N", 0.0, 0.5, 0.4692], ["N", 0.1667, 0.8333, 0.4692], ["N", 0.0, 0.0, 0.4692], ["N", 0.1667, 0.3333, 0.4692], ["N", 0.3333, 0.6667, 0.4692], ["N", 0.3333, 0.1667, 0.4692], ["N", 0.5, 0.5, 0.4692], ["N", 0.6667, 0.8333, 0.4692], ["N", 0.5, 0.0, 0.4692], ["N", 0.6667, 0.3333, 0.4692], ["N", 0.8333, 0.6667, 0.4692], ["N", 0.8333, 0.1667, 0.4692], ["Ga", 0.0, 0.5, 0.4322], ["Ga", 0.1667, 0.8333, 0.4322], ["Ga", 0.0, 0.0, 0.4322], ["Ga", 0.1667, 0.3333, 0.4322], ["Ga", 0.3333, 0.6667, 0.4322], ["Ga", 0.3333, 0.1667, 0.4322], ["Ga", 0.5, 0.5, 0.4322], ["Ga", 0.6667, 0.8333, 0.4322], ["Ga", 0.5, 0.0, 0.4322], ["Ga", 0.6667, 0.3333, 0.4322], ["Ga", 0.8333, 0.6667, 0.4322], ["Ga", 0.8333, 0.1667, 0.4322], ["N", 0.1667, 0.6667, 0.4201], ["N", 0.3333, 1.0, 0.4201], ["N", 0.1667, 0.1667, 0.4201], ["N", 0.3333, 0.5, 0.4201], ["N", 0.5, 0.8333, 0.4201], ["N", 0.5, 0.3333, 0.4201], ["N", 0.6667, 0.6667, 0.4201], ["N", 0.8333, 1.0, 0.4201], ["N", 0.6667, 0.1667, 0.4201], ["N", 0.8333, 0.5, 0.4201], ["N", 0.0, 0.8333, 0.4201], ["N", 1.0, 0.3333, 0.4201], ["Ga", 0.1667, 0.6667, 0.3831], ["Ga", 0.3333, 1.0, 0.3831], ["Ga", 0.1667, 0.1667, 0.3831], ["Ga", 0.3333, 0.5, 0.3831], ["Ga", 0.5, 0.8333, 0.3831], ["Ga", 0.5, 0.3333, 0.3831], ["Ga", 0.6667, 0.6667, 0.3831], ["Ga", 0.8333, 1.0, 0.3831], ["Ga", 0.6667, 0.1667, 0.3831], ["Ga", 0.8333, 0.5, 0.3831], ["Ga", 0.0, 0.8333, 0.3831], ["Ga", 1.0, 0.3333, 0.3831], ["N", 0.0, 0.5, 0.371], ["N", 0.1667, 0.8333, 0.371], ["N", 0.0, 0.0, 0.371], ["N", 0.1667, 0.3333, 0.371], ["N", 0.3333, 0.6667, 0.371], ["N", 0.3333, 0.1667, 0.371], ["N", 0.5, 0.5, 0.371], ["N", 0.6667, 0.8333, 0.371], ["N", 0.5, 0.0, 0.371], ["N", 0.6667, 0.3333, 0.371], ["N", 0.8333, 0.6667, 0.371], ["N", 0.8333, 0.1667, 0.371], ["Ga", 0.0, 0.5, 0.334], ["Ga", 0.1667, 0.8333, 0.334], ["Ga", 0.0, 0.0, 0.334], ["Ga", 0.1667, 0.3333, 0.334], ["Ga", 0.3333, 0.6667, 0.334], ["Ga", 0.3333, 0.1667, 0.334], ["Ga", 0.5, 0.5, 0.334], ["Ga", 0.6667, 0.8333, 0.334], ["Ga", 0.5, 0.0, 0.334], ["Ga", 0.6667, 0.3333, 0.334], ["Ga", 0.8333, 0.6667, 0.334], ["Ga", 0.8333, 0.1667, 0.334], ["N", 0.1667, 0.6667, 0.3219], ["N", 0.3333, 1.0, 0.3219], ["N", 0.1667, 0.1667, 0.3219], ["N", 0.3333, 0.5, 0.3219], ["N", 0.5, 0.8333, 0.3219], ["N", 0.5, 0.3333, 0.3219], ["N", 0.6667, 0.6667, 0.3219], ["N", 0.8333, 1.0, 0.3219], ["N", 0.6667, 0.1667, 0.3219], ["N", 0.8333, 0.5, 0.3219], ["N", 0.0, 0.8333, 0.3219], ["N", 1.0, 0.3333, 0.3219], ["H", 0.3333, 1.0, 0.3026], ["H", 0.1667, 0.1667, 0.3026], ["H", 0.3333, 0.5, 0.3026], ["H", 0.5, 0.8333, 0.3026], ["H", 0.6667, 0.6667, 0.3026], ["H", 0.6667, 0.1667, 0.3026], ["H", 0.8333, 0.5, 0.3026], ["H", 0.0, 0.8333, 0.3026], ["H", 1.0, 0.3333, 0.3026], ["Ga", 0.9925, 0.493, 0.0006], ["Ga", 0.1711, 0.8325, 0.9995], ["Ga", 0.9973, 0.9938, 0.9995], ["Ga", 0.1678, 0.3334, 0.0018], ["Ga", 0.3362, 0.663, 0.0006], ["Ga", 0.3327, 0.1712, 0.9931], ["Ga", 0.5027, 0.5007, 0.0028], ["Ga", 0.6674, 0.8335, 0.0016], ["Ga", 0.5, 0.0004, 0.0003], ["Ga", 0.664, 0.3365, 0.9998], ["Ga", 0.8358, 0.6659, 0.0021], ["Ga", 0.8293, 0.1616, 0.0012], ["N", 0.1651, 0.6611, 0.0105], ["N", 0.3352, 0.0047, 0.0099], ["N", 0.1662, 0.1644, 0.0101], ["N", 0.3343, 0.4987, 0.0135], ["N", 0.4968, 0.8318, 0.0127], ["N", 0.4952, 0.3287, 0.0125], ["N", 0.6711, 0.6704, 0.0131], ["N", 0.8345, 0.9992, 0.0133], ["N", 0.6658, 0.1697, 0.0119], ["N", 0.8324, 0.4985, 0.013], ["N", 0.0064, 0.8333, 0.0124], ["N", 0.9977, 0.3293, 0.012], ["Ga", 0.1664, 0.6662, 0.0487], ["Ga", 0.334, 0.0024, 0.0479], ["Ga", 0.1678, 0.1657, 0.048], ["Ga", 0.3336, 0.5, 0.0499], ["Ga", 0.4994, 0.8334, 0.0494], ["Ga", 0.4985, 0.3311, 0.0488], ["Ga", 0.6675, 0.6676, 0.0498], ["Ga", 0.834, 1.0, 0.0496], ["Ga", 0.6663, 0.1675, 0.049], ["Ga", 0.8326, 0.4993, 0.0496], ["Ga", 0.0014, 0.834, 0.0492], ["Ga", 0.9995, 0.3324, 0.0493], ["N", 0.0, 0.5, 0.0612], ["N", 0.1667, 0.8333, 0.0612], ["N", 0.0, 0.0, 0.0612], ["N", 0.1667, 0.3333, 0.0612], ["N", 0.3333, 0.6667, 0.0612], ["N", 0.3333, 0.1667, 0.0612], ["N", 0.5, 0.5, 0.0612], ["N", 0.6667, 0.8333, 0.0612], ["N", 0.5, 0.0, 0.0612], ["N", 0.6667, 0.3333, 0.0612], ["N", 0.8333, 0.6667, 0.0612], ["N", 0.8333, 0.1667, 0.0612], ["Ga", 0.0, 0.5, 0.0982], ["Ga", 0.1667, 0.8333, 0.0982], ["Ga", 0.0, 0.0, 0.0982], ["Ga", 0.1667, 0.3333, 0.0982], ["Ga", 0.3333, 0.6667, 0.0982], ["Ga", 0.3333, 0.1667, 0.0982], ["Ga", 0.5, 0.5, 0.0982], ["Ga", 0.6667, 0.8333, 0.0982], ["Ga", 0.5, 0.0, 0.0982], ["Ga", 0.6667, 0.3333, 0.0982], ["Ga", 0.8333, 0.6667, 0.0982], ["Ga", 0.8333, 0.1667, 0.0982], ["N", 0.1667, 0.6667, 0.1103], ["N", 0.3333, 1.0, 0.1103], ["N", 0.1667, 0.1667, 0.1103], ["N", 0.3333, 0.5, 0.1103], ["N", 0.5, 0.8333, 0.1103], ["N", 0.5, 0.3333, 0.1103], ["N", 0.6667, 0.6667, 0.1103], ["N", 0.8333, 1.0, 0.1103], ["N", 0.6667, 0.1667, 0.1103], ["N", 0.8333, 0.5, 0.1103], ["N", 0.0, 0.8333, 0.1103], ["N", 1.0, 0.3333, 0.1103], ["Ga", 0.1667, 0.6667, 0.1473], ["Ga", 0.3333, 1.0, 0.1473], ["Ga", 0.1667, 0.1667, 0.1473], ["Ga", 0.3333, 0.5, 0.1473], ["Ga", 0.5, 0.8333, 0.1473], ["Ga", 0.5, 0.3333, 0.1473], ["Ga", 0.6667, 0.6667, 0.1473], ["Ga", 0.8333, 1.0, 0.1473], ["Ga", 0.6667, 0.1667, 0.1473], ["Ga", 0.8333, 0.5, 0.1473], ["Ga", 0.0, 0.8333, 0.1473], ["Ga", 1.0, 0.3333, 0.1473], ["N", 0.0, 0.5, 0.1594], ["N", 0.1667, 0.8333, 0.1594], ["N", 0.0, 0.0, 0.1594], ["N", 0.1667, 0.3333, 0.1594], ["N", 0.3333, 0.6667, 0.1594], ["N", 0.3333, 0.1667, 0.1594], ["N", 0.5, 0.5, 0.1594], ["N", 0.6667, 0.8333, 0.1594], ["N", 0.5, 0.0, 0.1594], ["N", 0.6667, 0.3333, 0.1594], ["N", 0.8333, 0.6667, 0.1594], ["N", 0.8333, 0.1667, 0.1594], ["Ga", 0.0, 0.5, 0.1964], ["Ga", 0.1667, 0.8333, 0.1964], ["Ga", 0.0, 0.0, 0.1964], ["Ga", 0.1667, 0.3333, 0.1964], ["Ga", 0.3333, 0.6667, 0.1964], ["Ga", 0.3333, 0.1667, 0.1964], ["Ga", 0.5, 0.5, 0.1964], ["Ga", 0.6667, 0.8333, 0.1964], ["Ga", 0.5, 0.0, 0.1964], ["Ga", 0.6667, 0.3333, 0.1964], ["Ga", 0.8333, 0.6667, 0.1964], ["Ga", 0.8333, 0.1667, 0.1964], ["N", 0.1667, 0.6667, 0.2085], ["N", 0.3333, 1.0, 0.2085], ["N", 0.1667, 0.1667, 0.2085], ["N", 0.3333, 0.5, 0.2085], ["N", 0.5, 0.8333, 0.2085], ["N", 0.5, 0.3333, 0.2085], ["N", 0.6667, 0.6667, 0.2085], ["N", 0.8333, 1.0, 0.2085], ["N", 0.6667, 0.1667, 0.2085], ["N", 0.8333, 0.5, 0.2085], ["N", 0.0, 0.8333, 0.2085], ["N", 1.0, 0.3333, 0.2085], ["H", 0.3333, 1.0, 0.2278], ["H", 0.1667, 0.1667, 0.2278], ["H", 0.3333, 0.5, 0.2278], ["H", 0.5, 0.8333, 0.2278], ["H", 0.6667, 0.6667, 0.2278], ["H", 0.6667, 0.1667, 0.2278], ["H", 0.8333, 0.5, 0.2278], ["H", 0.0, 0.8333, 0.2278], ["H", 1.0, 0.3333, 0.2278], ["O", 0.3053, 0.1908, 0.8994], ["O", 0.0006, 0.4916, 0.6329], ["P", 0.654, 0.589, 0.7533], ["P", 0.8478, 0.4029, 0.6221], ["O", 0.5363, 0.5213, 0.9689], ["O", 0.1, 0.8819, 0.6082], ["O", 0.0174, 0.7756, 0.8495], ["O", 0.7069, 0.8633, 0.89], ["O", 0.561, 0.2159, 0.6788], ["P", 0.8789, 0.5167, 0.7448], ["O", 0.9449, 0.578, 0.7172], ["O", 0.8347, 0.0505, 0.6077], ["O", 0.0856, 0.5902, 0.8478], ["O", 0.1357, 0.7563, 0.8095], ["O", 0.9643, 0.5074, 0.7645], ["P", 0.0109, 0.7865, 0.8786], ["O", 0.1821, 0.3577, 0.9666], ["O", 0.0446, 0.0273, 0.5672], ["O", 0.783, 0.1074, 0.9674], ["O", 0.4528, 0.5213, 0.8858], ["P", 0.1731, 0.9258, 0.9484], ["O", 0.1952, 0.3832, 0.5649], ["P", 0.7028, 0.3756, 0.8691], ["O", 0.8116, 0.1293, 0.8941], ["O", 0.1878, 0.0386, 0.9662], ["O", 0.3922, 0.0816, 0.6034], ["O", 0.4098, 0.2658, 0.9603], ["O", 0.704, 0.3704, 0.5642], ["O", 0.9027, 0.9188, 0.9684], ["O", 0.9674, 0.499, 0.5637], ["O", 0.6749, 0.3617, 0.8404], ["O", 0.1128, 0.9484, 0.8853], ["O", 0.5535, 0.4365, 0.7657], ["P", 0.5586, 0.6254, 0.5811], ["O", 0.8665, 0.3271, 0.8192], ["O", 0.5293, 0.5016, 0.5633], ["O", 0.2701, 0.5991, 0.8932], ["P", 0.0434, 0.6733, 0.8294], ["P", 0.1575, 0.5637, 0.6235], ["O", 0.5963, 0.2239, 0.8809], ["P", 0.0491, 0.9206, 0.6319], ["O", 0.4991, 0.0439, 0.5626], ["P", 0.8386, 0.4307, 0.7031], ["O", 0.3308, 0.1721, 0.5629], ["O", 0.6085, 0.6027, 0.7285], ["O", 0.2654, 0.9715, 0.9239], ["Hf", 0.2016, 0.091, 0.5909], ["O", 0.1958, 0.8318, 0.5655], ["Hf", 0.0593, 0.5232, 0.8827], ["O", 0.7413, 0.3553, 0.6415], ["O", 0.9312, 0.492, 0.9193], ["O", 0.1363, 0.5189, 0.9398], ["Hf", 0.6569, 0.6307, 0.9021], ["O", 0.0778, 0.7117, 0.8914], ["O", 0.6333, 0.8436, 0.9673], ["P", 0.9705, 0.428, 0.94], ["P", 0.7796, 0.129, 0.5953], ["P", 0.6501, 0.9807, 0.9577], ["O", 0.7422, 0.4699, 0.6868], ["P", 0.2612, 0.416, 0.5911], ["O", 0.3117, 0.4616, 0.9271], ["P", 0.881, 0.7974, 0.9517], ["O", 0.7907, 0.1475, 0.5666], ["O", 0.6916, 0.7738, 0.8208], ["O", 0.8494, 0.4059, 0.8741], ["O", 0.6973, 0.3856, 0.7948], ["O", 0.7639, 0.374, 0.7306], ["P", 0.5471, 0.4037, 0.9547], ["P", 0.9639, 0.2086, 0.9079], ["P", 0.5136, 0.0691, 0.8697], ["O", 0.9312, 0.2744, 0.933], ["O", 0.5224, 0.9945, 0.9647], ["P", 0.2626, 0.0451, 0.897], ["O", 0.576, 0.7485, 0.5636], ["O", 0.2897, 0.6676, 0.5632], ["O", 0.2631, 0.6361, 0.6422], ["O", 0.8386, 0.5063, 0.6022], ["O", 0.5505, 0.4254, 0.6554], ["P", 0.4741, 0.0264, 0.5908], ["O", 0.6756, 0.6941, 0.7749], ["O", 0.8038, 0.5978, 0.7542], ["O", 0.3981, 0.56, 0.5933], ["O", 0.8665, 0.7429, 0.8874], ["O", 0.8517, 0.2894, 0.6053], ["O", 0.6683, 0.478, 0.8805], ["O", 0.767, 0.752, 0.9328], ["O", 0.6188, 0.0769, 0.6036], ["O", 0.0231, 0.8517, 0.936], ["O", 0.6647, 0.3809, 0.9659], ["P", 0.8365, 0.5035, 0.5725], ["O", 0.2692, 0.2965, 0.6022], ["P", 0.5939, 0.6713, 0.8026], ["O", 0.1929, 0.8191, 0.9634], ["O", 0.9296, 0.4279, 0.9672], ["P", 0.6114, 0.3573, 0.6698], ["O", 0.8436, 0.6383, 0.5637], ["O", 0.5889, 0.5205, 0.8105], ["O", 0.8991, 0.3593, 0.6898], ["O", 0.431, 0.2569, 0.8014], ["O", 0.3906, 0.8592, 0.5952], ["P", 0.3845, 0.5763, 0.9037], ["P", 0.5484, 0.3893, 0.794], ["O", 0.8837, 0.5682, 0.8224], ["O", 0.0478, 0.3337, 0.8911], ["O", 0.3439, 0.6233, 0.9659], ["P", 0.2551, 0.7549, 0.5802], ["O", 0.9696, 0.8228, 0.6517], ["O", 0.3586, 0.007, 0.8805], ["O", 0.1037, 0.0745, 0.6298], ["O", 0.1518, 0.661, 0.6011], ["O", 0.4502, 0.6391, 0.7976], ["O", 0.5843, 0.4582, 0.9277], ["O", 0.5585, 0.9827, 0.8884], ["O", 0.6601, 0.6614, 0.6011], ["O", 0.1556, 0.4402, 0.608], ["P", 0.2518, 0.491, 0.9513], ["O", 0.6619, 0.9808, 0.9284], ["P", 0.7918, 0.4028, 0.8175], ["P", 0.6874, 0.9774, 0.8992], ["O", 0.5065, 0.6934, 0.9176], ["O", 0.5257, 0.0497, 0.8432], ["O", 0.0071, 0.1102, 0.9158], ["O", 0.8675, 0.6755, 0.9675]]}, "definitions": "The barrier for holes is the channel's valence edge less the insulator's, and that for electrons is the insulator's conduction edge less the channel's. By our own rule, the glass's valence edge passes over one filled level for every 20 anions, which in oxides usually puts it 0.2 to 0.7 eV under the highest, and with nitrogen can put it further. Its conduction edge passes over up to as many empty levels that are spread over fewer than ten atoms.", "notes_on_the_results": {"why_null": "Most of this design's stacks have no gap, so charge can cross their interfaces and pin the line-up. The mean barriers are left null, as are those of each stack with no gap."}, "run_times": ["r²SCAN and HSE06 on the channel's crystal (4 atoms): 11 s on 16 vCPUs (Intel Xeon).", "melt, quench and vibrations of the glass with PET-MAD, 6 runs (107 atoms): 2,508 to 2,619 s each on 4 vCPUs (AMD EPYC).", "r²SCAN relaxation of the glass in the DFT code, 6 runs (107 atoms): 429 to 899 s each on 16 vCPUs (AMD EPYC, Intel Xeon).", "levels of the glass in the DFT code, once with HSE06 and twice with dielectric-dependent PBE0, 6 runs (107 atoms): 278 to 500 s each on 16 vCPUs (AMD EPYC, Intel Xeon).", "melt and quench of the insulator on the channel with PET-MAD, 10 runs (291 atoms): 682 to 1,903 s each on 16 vCPUs (AMD EPYC, Intel Xeon).", "r²SCAN relaxation of the stack in the DFT code, 10 runs (381 atoms): 729 to 1,370 s each on 16 vCPUs (AMD EPYC, Intel Xeon)."]}